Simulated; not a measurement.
{"formula": "Ag2HgGeS4", "space_group": "Pc", "property": "point defect", "of": {"defect": "Hg on Ge's site"}, "method": {"name": "r²SCAN supercell at one k-point, searched from several starting structures in PBEsol, corrected for its size, and set against HSE06's band edges", "program": "VASP 6.6.1, with our DFT code for the band edges and the permittivity, and pydefect 0.10.1 for the correction", "known_error": "This sort of defect wasn't checked systematically, but donors' levels deeper than 0.1 eV were 0.4 eV from measured ones on average, and anion vacancies' 0.6 eV; formation energies were 0.5 eV off for Schottky and Frenkel pairs, nearly all in halides, and a like calculation of neutral oxygen vacancies was 0.8 eV off."}, "notes": ["Charges from +2 to −2 were calculated, in a supercell of 48 atoms whose images lie 9.6 Å apart. There, at one mean-value k-point, away from Γ, VASP relaxed 15 defect structures with PBEsol, and then, with r²SCAN, the best at each charge that the defect held. A relaxation stops, often at its first step in the second functional, once it is predicted to gain under 4 meV more in the first or 8 meV in the second, and that gain is counted. One that runs out of steps may have up to 50 meV left. The size correction (after Kumagai and Oba) uses a static permittivity of 12.0 to 13.4 by axis.", "The remaining notes are on the crystal's structure and ground state.", "r²SCAN puts Cu's and Ag's filled d levels too high, so such a compound's gap is typically 0.6 to 1.1 eV too narrow, and can close."], "structure": {"cell": {"a": 6.661, "b": 6.928, "c": 10.405, "beta": 129.46}, "sites": [["Ag", "2a", 0, 0.1512, 0], ["Ag", "2a", 0.2283, 0.317, 0.7537], ["Hg", "2a", 0.7211, 0.3116, 0.2383], ["Ge", "2a", 0.491, 0.1822, 0.4975], ["S", "2a", 0.1596, 0.1835, 0.5001], ["S", "2a", 0.3676, 0.3322, 0.267], ["S", "2a", 0.6081, 0.1179, 0.9922], ["S", "2a", 0.8278, 0.3295, 0.7285]], "relaxed_in": "r²SCAN", "starting_structure": "a calculated one from the Materials Project"}, "values": {"host_band_gap_eV": 1.54, "stable_charges": [0, -2], "transition_levels": [{"charges": "0/-2", "above_valence_band_eV": 0.92, "below_conduction_band_eV": 0.62}], "formation_energy_with_fermi_level_at_valence_band_top_eV": {"+2": 2.05, "+1": 1.72, "0": 1.64, "-1": 2.95, "-2": 3.47}, "formation_energy_with_fermi_level_in_mid_gap_eV": 1.64, "growth_for_these_energies": {"favours_the_defect": "most", "chemical_potentials_from_elements_at_0_K_eV": {"Hg": -0.48, "Ge": -1.43}, "in_equilibrium_with": ["elemental S", "solid HgS from the Materials Project", "solid Ag₈GeS₆ from the Materials Project"]}, "opposite_growth": {"chemical_potentials_from_elements_at_0_K_eV": {"Hg": 0.0, "Ge": -0.02}, "in_equilibrium_with": ["elemental Ag", "solid GeS₂ from the Materials Project"], "adds_to_formation_energy_eV": 0.92}}, "ground_state": {"method": "r²SCAN", "program": "our DFT code", "energy_above_hull_meV_per_atom": 0, "magnetic_order": "none"}, "notes_on_the_results": {"notes": ["Aligned by the mean electrostatic potential, HSE06's valence-band top lies 0.44 eV below r²SCAN's, and its conduction-band bottom 0.23 eV above r²SCAN's, whose gap is 0.86 eV with the supercell's settings. These values leave out spin–orbit coupling, which narrows the ground state's gap by 0.02 eV. Unless it is said below, a deep level stays put while those edges move, so its depth changes by that edge's shift.", "The level (0/−2) takes more than one electron at once (negative U), and there the charge −1 lies 0.39 eV higher. No positive state was found to be stable in the gap (though the crossing (+1/0) lies only 0.07 eV inside the valence band).", "At a charge of −2, it has 4 S at 2.54 Å, where Ge had 4 S at 2.23 Å. At a charge of 0, it has 3 S at 2.37 to 2.87 Å, where Ge had 4 S at 2.23 Å (of which 1 S is now 3.21 Å away), and lies 1.3 Å off the site, and one S atom has moved 1.2 Å off its site.", "The following capture's numbers are only for information, and aren't settled, since its level may in truth be shallow. At a charge of −1 the defect can capture an electron from the conduction-band bottom, which frees 1.01 eV. The atoms then move, by 3.2 amu^½ Å in mass-weighted distance, and give 0.14 eV to phonons, so the emission peaks at 0.88 eV. Of that relaxation, 0.09 eV is the correction for the cell's size, mostly for the ions' polarisation beyond it. The motion and its forces are only those within the cell. They relax too little within the cell for the phonons' energy to be told from noise, but by a classical estimate the band is 0.20 eV wide at half its height at 300 K. As it came, that energy is 21 meV, for a Huang–Rhys factor of 6.5, which is only for information. The two states' parabolas cross 1.4 eV up, which is the classical barrier to capture without light. Any error in HSE06's gap passes into these energies. This capture is at the level (−1/−2), 0.52 eV above the valence-band top and 1.01 eV below the conduction-band bottom. That isn't among the levels above, since the state at a charge of −1 misses being stable by 0.39 eV where it comes nearest. In that state, with one unpaired electron and 33% of the atoms' spin on three S and one Ag, it has 4 S at 2.53 Å, where Ge had 4 S at 2.23 Å.", "At a charge of +2 and +1, where it isn't stable, the last carriers may be the band's own, which only so small a cell holds near the defect. This Hg has no valence electron left to give once the defect's charge is −2, so at 0 the further holes are on the host's atoms, some of which may have formed a new bond. Only the nearest neighbours are listed, so longer bonds may be left out."]}, "run_times": {"this_property": ["Our DFT code, HSE06 single point with band energies (16 atoms, 54 k-points, bands at 1 k-point): 2.2 min on 32 vCPUs (AMD EPYC).", "Our DFT code, r²SCAN single point with band energies (16 atoms, 54 k-points, bands at 4 k-points): 20 s on 4 vCPUs (AMD EPYC 9R45).", "Our DFT code, r²SCAN DFPT Γ-point phonons, permittivity and Born charges with their ground state (16 atoms, 72 k-points, 294-point k-mesh for the density and further k-points of its own for the field's response): 9.4 min on 16 vCPUs (Intel Xeon).", "pydefect, finite-size charge corrections, 17 runs: 2 to 3 s each on 4 vCPUs (AMD EPYC), summing to 36 s.", "Its runs, timed or not, include those on the perfect crystal, and any on an element, but not those behind its hull of competing phases."]}}